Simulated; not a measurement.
{"formula": "HfZrCSb", "space_group": "P-3m1", "property": "Mössbauer parameters", "of": {"nucleus": "121Sb"}, "method": {"name": "r²SCAN", "program": "dft", "known_error": "In our tests its isomer shifts missed 16 measured ones by 0.5 mm/s on average, and its quadrupole couplings missed 83 measured ones of various elements, three of them Sb's, by 10% in the median."}, "notes": ["The parameters are for atoms at rest. Velocities are for the γ ray of 37.13 keV. The coupling is eQVzz, for the ground level's tabulated quadrupole moment Q of −543 mb (Stone, IAEA, INDC(NDS)-0833, 2021).", "The isomer shift is against InSb, from the density at the nucleus by a straight line that is fitted to the measured shifts of 16 sites. In our tests that line put InSb itself at +0.47 mm/s, and not at zero. How well it ranks similar crystals hasn't been tested.", "Spin–orbit coupling is left out, which can move the gradients at and beside Hf and Sb. In our tests it moved some heavy elements' by next to nothing, and Bi's in Bi₂Se₃ by over half."], "structure": {"cell": {"a": 3.438, "c": 13.818}, "sites": [["Hf", "2d", "1/3", "2/3", 0.0862], ["Zr", "2d", "1/3", "2/3", 0.4115], ["C", "1a", 0, 0, 0], ["C", "1b", 0, 0, 0.5], ["Sb", "2d", "1/3", "2/3", 0.7528]], "relaxed_in": "r²SCAN", "starting_structure": "a calculated one from the Open Quantum Materials Database"}, "values": {"sites": {"Sb": {"isomer_shift_mm_per_s": 0.43, "quadrupole_coupling_mm_per_s": 8.16, "Vzz_1e21_V_per_m2": -18.6, "asymmetry": 0, "Vzz_axis": "along c"}}}, "ground_state": {"method": "r²SCAN", "program": "dft", "energy_above_hull_meV_per_atom": 83, "magnetic_order": "none"}, "notes_on_the_results": {"notes": ["By Löwdin's projections, Sb's valence shell holds 1.57 s and 3.59 p electrons, of which the p orbital along the axis of Vzz holds 1.33 electrons, and the two across it 1.13 each on average. These counts move charge from anions to cations, so they compare only between sites with like neighbours, and to about 0.03 electron. In our tests an imbalance of under 0.2 electron followed the gradient poorly. In a few test crystals an s electron was worth about −19 mm/s of shift, and a p electron +1."]}, "run_times": {"this_property": ["r²SCAN single point with electric field gradients, 2 runs (8 atoms): 12 s (1,805 k-points) and 20 s (3,042 k-points) on 16 vCPUs (Intel Xeon).", "r²SCAN single point (8 atoms, 784 k-points): 39 s on 4 vCPUs (Intel Xeon).", "Together these used 11 vCPU-minutes."]}}